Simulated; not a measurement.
{"formula": "CsRb5H6", "space_group": "C2/m", "property": "effective masses", "method": {"name": "r²SCAN+rVV10 without spin–orbit coupling or phonons, as the bare bands' conductivity masses, averaged over each edge's carriers at 300 K", "program": "The DFT code and BoltzTraP2 26.3.1", "known_error": "In our tests against HSE06 with spin–orbit coupling, r²SCAN's mean masses were 8% off for the electrons of 12 semiconductors and 13% off for the holes of nine, which were mostly too light."}, "notes": ["A carrier's mass is the harmonic mean over directions.", "The distance to the next band is the least at one k-point, among the states within 0.1 eV of the edge.", "Coordinates of k are in the reciprocal axes of the conventional cell.", "The remaining notes are on the crystal's structure and ground state.", "The gap in r²SCAN+rVV10 is typically 20 to 30% too narrow, by our tests."], "values": {"electron_mass_mₑ": 0.5, "electron_masses_by_direction_mₑ": {"at 10° from the normal to the ab plane": 0.45, "at 10° from a": 0.52, "along b": 0.56}, "electron_density_of_states_mass_mₑ": 0.84, "effective_density_of_conduction_states_at_300_K_per_cm3": 1.9e+19, "conduction_bottom_at": "Γ", "distance_to_the_next_conduction_band_eV": 0.69, "hole_mass_mₑ": 1.0, "hole_masses_by_direction_mₑ": {"at 4° from a": 1.0, "at 4° from the normal to the ab plane": 1.0, "along b": 1.0}, "hole_density_of_states_mass_mₑ": 2.9, "effective_density_of_valence_states_at_300_K_per_cm3": 1.2e+20, "valence_top_at": "zone-boundary point k = (0.5, 0.5, −0.5)", "distance_to_the_next_valence_band_eV": 0.08}, "structure": {"cell": {"a": 7.363, "b": 12.75, "c": 7.355, "beta": 109.49}, "sites": [["Cs", "2a", 0, 0, 0], ["Rb", "2d", 0, 0.5, 0.5], ["Rb", "4g", 0, 0.3334, 0], ["Rb", "4h", 0, 0.1666, 0.5], ["H", "4i", 0.2588, 0, 0.7433], ["H", "8j", 0.2428, 0.3276, 0.7458]], "relaxed_in": "r²SCAN+rVV10", "starting_structure": "a calculated one from the Alexandria database"}, "ground_state": {"method": "r²SCAN+rVV10", "program": "dft", "energy_above_hull_meV_per_atom": 5, "magnetic_order": "none"}, "notes_on_the_results": {"notes": ["The valence band comes within 0.02 eV of its top at Γ too."]}, "run_times": {"this_property": ["r²SCAN+rVV10 single point with band energies, 6 runs (12 atoms, 3×3×3 k-mesh): from 4 s (bands at 63 k-points) to 34 s (bands at 320 k-points) on 16 vCPUs, summing to 80 s.", "BoltzTraP2, band interpolation and Boltzmann transport (12 atoms, 7 bands, 639 irreducible k-points): 27 s on 4 vCPUs (AMD EPYC).", "Together these used 23 vCPU-minutes."]}}